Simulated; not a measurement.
{"material": "amorphous Y₀.₈Zr₀.₂O₀.₉₇N₀.₄₂ on GaN", "family": "amorphous insulators on GaN and silicon carbide", "design": {"channel": "GaN", "host": "Y", "guest": "Zr", "share": 0.2, "nitrogen": 0.3}, "what": "one periodic stack of amorphous Y₀.₈Zr₀.₂O₀.₉₇N₀.₄₂ and GaN(0001), with two interfaces", "formula": "Ga120Y36Zr9H18N142O48", "method": "Quenched from the melt with the learned potential PET-MAD, and partly relaxed in r²SCAN with the channel's inner planes held. The barriers use this stack's line-up, HSE06 edges for the channel, and dielectric-dependent PBE0 edges for the vibrating glass. The channel is two mirrored halves, whose backs are capped with hydrogen and face each other across a gap.", "check_against_measurements": {"summary": "Barriers for holes were compared with 18 photoemission values from three groups, mostly of simple oxides on GaN. A change of insulator within one group's values was 0.63 eV off, against 1.03 eV for predicting no change, but among the metal oxides alone it was hardly better than predicting no change. Barriers for electrons failed the same check (1.6 eV off, no better than no change), and oxynitrides, the interface's own dipole and the other properties are unchecked.", "properties": {"barrier for holes": {"bar": "missed, with an error in a change of 0.63 eV, where 0.5 was allowed and predicting no change gives 1.03", "least_change_taken_as_resolved": "0.65 eV"}}, "failed": {"barrier for electrons": "an error in a change of 1.63 eV, against a bar of 0.50 and 1.60 for predicting no change"}}, "known_limit": "Against 12 measured cases on GaN and SiC, ten of this method's conduction edges were within about 0.8 eV, as often high as low. MgO's was about 3 eV too low, and that of an oxide of Al and Ti 1.5 eV too high. So a change in the barrier for electrons between insulators was no better than predicting none.", "caveats": ["By our own rule, a cell is partly crystallised if its cations' strongest Bragg peak is over half a perfect crystal's. Glassy ones have 0.15 to 0.4 of it, and some lie between.", "The hybrid's gaps of these glasses can miss those of real films by about 2 eV either way. Silica's is 9.9 eV against a measured 8.9 (Afanas'ev and Stesmans, 2000), and MgO's barriers on GaN are 2.3 eV for holes and 0.1 for electrons, against a measured 1.2 and 2.8 (Supardan and colleagues, 2019)."], "quench_ps": 13.8, "partly_crystallised": false, "strongest_bragg_peak_of_the_cations": 0.329, "barriers_ev": {"electrons": 1.456, "holes": -0.831}, "r2scan_gap_at_one_k_point_ev": 0.984, "largest_force_left_ev_angstrom": 0.092, "structure_from_learned_potential": {"lattice_angstrom": [[9.567, 5.524, 0.0], [-9.567, 5.524, 0.0], [0.0, 0.0, 48.211]], "sites_fractional": [["Ga", 0.9932, 0.4946, 0.5862], ["Ga", 0.1652, 0.8334, 0.5748], ["Ga", 0.0052, 0.0071, 0.5827], ["Ga", 0.166, 0.332, 0.5859], ["Ga", 0.3389, 0.6755, 0.5829], ["Ga", 0.3336, 0.1654, 0.5835], ["Ga", 0.5018, 0.5, 0.5756], ["Ga", 0.6692, 0.8311, 0.5814], ["Ga", 0.5061, 0.0036, 0.5816], ["Ga", 0.6695, 0.3413, 0.5861], ["Ga", 0.8398, 0.6705, 0.5837], ["Ga", 0.8321, 0.1676, 0.5737], ["N", 0.1638, 0.6632, 0.5699], ["N", 0.336, 0.0002, 0.5687], ["N", 0.1717, 0.1721, 0.5692], ["N", 0.3325, 0.5023, 0.5707], ["N", 0.505, 0.8365, 0.568], ["N", 0.4992, 0.3311, 0.5689], ["N", 0.6707, 0.6655, 0.5681], ["N", 0.835, 0.0004, 0.5682], ["N", 0.6681, 0.1747, 0.5681], ["N", 0.8356, 0.5019, 0.5691], ["N", 0.002, 0.8403, 0.5677], ["N", 0.0033, 0.3351, 0.5693], ["Ga", 0.1654, 0.6639, 0.5281], ["Ga", 0.335, 0.0017, 0.5275], ["Ga", 0.1677, 0.1678, 0.5288], ["Ga", 0.3315, 0.4998, 0.5283], ["Ga", 0.5006, 0.8337, 0.528], ["Ga", 0.5005, 0.3315, 0.528], ["Ga", 0.669, 0.6675, 0.5274], ["Ga", 0.8338, 0.9984, 0.5272], ["Ga", 0.6652, 0.1685, 0.5274], ["Ga", 0.8335, 0.4997, 0.5292], ["Ga", 0.9984, 0.8339, 0.5272], ["Ga", 0.0029, 0.3362, 0.528], ["N", 0.0, 0.5, 0.5148], ["N", 0.1667, 0.8333, 0.5148], ["N", 0.0, 0.0, 0.5148], ["N", 0.1667, 0.3333, 0.5148], ["N", 0.3333, 0.6667, 0.5148], ["N", 0.3333, 0.1667, 0.5148], ["N", 0.5, 0.5, 0.5148], ["N", 0.6667, 0.8333, 0.5148], ["N", 0.5, 0.0, 0.5148], ["N", 0.6667, 0.3333, 0.5148], ["N", 0.8333, 0.6667, 0.5148], ["N", 0.8333, 0.1667, 0.5148], ["Ga", 0.0, 0.5, 0.4742], ["Ga", 0.1667, 0.8333, 0.4742], ["Ga", 0.0, 0.0, 0.4742], ["Ga", 0.1667, 0.3333, 0.4742], ["Ga", 0.3333, 0.6667, 0.4742], ["Ga", 0.3333, 0.1667, 0.4742], ["Ga", 0.5, 0.5, 0.4742], ["Ga", 0.6667, 0.8333, 0.4742], ["Ga", 0.5, 0.0, 0.4742], ["Ga", 0.6667, 0.3333, 0.4742], ["Ga", 0.8333, 0.6667, 0.4742], ["Ga", 0.8333, 0.1667, 0.4742], ["N", 0.1667, 0.6667, 0.461], ["N", 0.3333, 1.0, 0.461], ["N", 0.1667, 0.1667, 0.461], ["N", 0.3333, 0.5, 0.461], ["N", 0.5, 0.8333, 0.461], ["N", 0.5, 0.3333, 0.461], ["N", 0.6667, 0.6667, 0.461], ["N", 0.8333, 1.0, 0.461], ["N", 0.6667, 0.1667, 0.461], ["N", 0.8333, 0.5, 0.461], ["N", 0.0, 0.8333, 0.461], ["N", 1.0, 0.3333, 0.461], ["Ga", 0.1667, 0.6667, 0.4204], ["Ga", 0.3333, 1.0, 0.4204], ["Ga", 0.1667, 0.1667, 0.4204], ["Ga", 0.3333, 0.5, 0.4204], ["Ga", 0.5, 0.8333, 0.4204], ["Ga", 0.5, 0.3333, 0.4204], ["Ga", 0.6667, 0.6667, 0.4204], ["Ga", 0.8333, 1.0, 0.4204], ["Ga", 0.6667, 0.1667, 0.4204], ["Ga", 0.8333, 0.5, 0.4204], ["Ga", 0.0, 0.8333, 0.4204], ["Ga", 1.0, 0.3333, 0.4204], ["N", 0.0, 0.5, 0.4071], ["N", 0.1667, 0.8333, 0.4071], ["N", 0.0, 0.0, 0.4071], ["N", 0.1667, 0.3333, 0.4071], ["N", 0.3333, 0.6667, 0.4071], ["N", 0.3333, 0.1667, 0.4071], ["N", 0.5, 0.5, 0.4071], ["N", 0.6667, 0.8333, 0.4071], ["N", 0.5, 0.0, 0.4071], ["N", 0.6667, 0.3333, 0.4071], ["N", 0.8333, 0.6667, 0.4071], ["N", 0.8333, 0.1667, 0.4071], ["Ga", 0.0, 0.5, 0.3665], ["Ga", 0.1667, 0.8333, 0.3665], ["Ga", 0.0, 0.0, 0.3665], ["Ga", 0.1667, 0.3333, 0.3665], ["Ga", 0.3333, 0.6667, 0.3665], ["Ga", 0.3333, 0.1667, 0.3665], ["Ga", 0.5, 0.5, 0.3665], ["Ga", 0.6667, 0.8333, 0.3665], ["Ga", 0.5, 0.0, 0.3665], ["Ga", 0.6667, 0.3333, 0.3665], ["Ga", 0.8333, 0.6667, 0.3665], ["Ga", 0.8333, 0.1667, 0.3665], ["N", 0.1667, 0.6667, 0.3532], ["N", 0.3333, 1.0, 0.3532], ["N", 0.1667, 0.1667, 0.3532], ["N", 0.3333, 0.5, 0.3532], ["N", 0.5, 0.8333, 0.3532], ["N", 0.5, 0.3333, 0.3532], ["N", 0.6667, 0.6667, 0.3532], ["N", 0.8333, 1.0, 0.3532], ["N", 0.6667, 0.1667, 0.3532], ["N", 0.8333, 0.5, 0.3532], ["N", 0.0, 0.8333, 0.3532], ["N", 1.0, 0.3333, 0.3532], ["H", 0.3333, 1.0, 0.3321], ["H", 0.1667, 0.1667, 0.3321], ["H", 0.3333, 0.5, 0.3321], ["H", 0.5, 0.8333, 0.3321], ["H", 0.6667, 0.6667, 0.3321], ["H", 0.6667, 0.1667, 0.3321], ["H", 0.8333, 0.5, 0.3321], ["H", 0.0, 0.8333, 0.3321], ["H", 1.0, 0.3333, 0.3321], ["Ga", 0.0032, 0.5033, 0.0082], ["Ga", 0.1566, 0.8261, 0.9994], ["Ga", 0.0007, 0.0038, 0.0025], ["Ga", 0.1699, 0.3402, 0.9989], ["Ga", 0.3413, 0.6754, 0.999], ["Ga", 0.3323, 0.1647, 0.0084], ["Ga", 0.4955, 0.4945, 0.9917], ["Ga", 0.6653, 0.8329, 0.0065], ["Ga", 0.5003, 0.0114, 0.9979], ["Ga", 0.6759, 0.3398, 0.996], ["Ga", 0.835, 0.674, 0.9945], ["Ga", 0.8272, 0.1621, 0.002], ["N", 0.1732, 0.6675, 0.0147], ["N", 0.3264, 0.9939, 0.0142], ["N", 0.1689, 0.1745, 0.0143], ["N", 0.3387, 0.5046, 0.0113], ["N", 0.5031, 0.8444, 0.0133], ["N", 0.5035, 0.3352, 0.011], ["N", 0.6611, 0.661, 0.0106], ["N", 0.8321, 0.9994, 0.0153], ["N", 0.667, 0.1733, 0.0137], ["N", 0.836, 0.5079, 0.0125], ["N", 0.9943, 0.8337, 0.0139], ["N", 0.9989, 0.3312, 0.0134], ["Ga", 0.1696, 0.6687, 0.055], ["Ga", 0.3326, 0.997, 0.0547], ["Ga", 0.1656, 0.1678, 0.0551], ["Ga", 0.3355, 0.5011, 0.0523], ["Ga", 0.4991, 0.835, 0.0542], ["Ga", 0.5034, 0.3368, 0.0533], ["Ga", 0.6661, 0.6634, 0.0528], ["Ga", 0.8338, 0.0004, 0.0555], ["Ga", 0.6658, 0.1677, 0.0536], ["Ga", 0.8313, 0.5011, 0.0538], ["Ga", 0.9986, 0.832, 0.0536], ["Ga", 0.0002, 0.3316, 0.0547], ["N", 0.0, 0.5, 0.0671], ["N", 0.1667, 0.8333, 0.0671], ["N", 0.0, 0.0, 0.0671], ["N", 0.1667, 0.3333, 0.0671], ["N", 0.3333, 0.6667, 0.0671], ["N", 0.3333, 0.1667, 0.0671], ["N", 0.5, 0.5, 0.0671], ["N", 0.6667, 0.8333, 0.0671], ["N", 0.5, 0.0, 0.0671], ["N", 0.6667, 0.3333, 0.0671], ["N", 0.8333, 0.6667, 0.0671], ["N", 0.8333, 0.1667, 0.0671], ["Ga", 0.0, 0.5, 0.1077], ["Ga", 0.1667, 0.8333, 0.1077], ["Ga", 0.0, 0.0, 0.1077], ["Ga", 0.1667, 0.3333, 0.1077], ["Ga", 0.3333, 0.6667, 0.1077], ["Ga", 0.3333, 0.1667, 0.1077], ["Ga", 0.5, 0.5, 0.1077], ["Ga", 0.6667, 0.8333, 0.1077], ["Ga", 0.5, 0.0, 0.1077], ["Ga", 0.6667, 0.3333, 0.1077], ["Ga", 0.8333, 0.6667, 0.1077], ["Ga", 0.8333, 0.1667, 0.1077], ["N", 0.1667, 0.6667, 0.121], ["N", 0.3333, 1.0, 0.121], ["N", 0.1667, 0.1667, 0.121], ["N", 0.3333, 0.5, 0.121], ["N", 0.5, 0.8333, 0.121], ["N", 0.5, 0.3333, 0.121], ["N", 0.6667, 0.6667, 0.121], ["N", 0.8333, 1.0, 0.121], ["N", 0.6667, 0.1667, 0.121], ["N", 0.8333, 0.5, 0.121], ["N", 0.0, 0.8333, 0.121], ["N", 1.0, 0.3333, 0.121], ["Ga", 0.1667, 0.6667, 0.1616], ["Ga", 0.3333, 1.0, 0.1616], ["Ga", 0.1667, 0.1667, 0.1616], ["Ga", 0.3333, 0.5, 0.1616], ["Ga", 0.5, 0.8333, 0.1616], ["Ga", 0.5, 0.3333, 0.1616], ["Ga", 0.6667, 0.6667, 0.1616], ["Ga", 0.8333, 1.0, 0.1616], ["Ga", 0.6667, 0.1667, 0.1616], ["Ga", 0.8333, 0.5, 0.1616], ["Ga", 0.0, 0.8333, 0.1616], ["Ga", 1.0, 0.3333, 0.1616], ["N", 0.0, 0.5, 0.1749], ["N", 0.1667, 0.8333, 0.1749], ["N", 0.0, 0.0, 0.1749], ["N", 0.1667, 0.3333, 0.1749], ["N", 0.3333, 0.6667, 0.1749], ["N", 0.3333, 0.1667, 0.1749], ["N", 0.5, 0.5, 0.1749], ["N", 0.6667, 0.8333, 0.1749], ["N", 0.5, 0.0, 0.1749], ["N", 0.6667, 0.3333, 0.1749], ["N", 0.8333, 0.6667, 0.1749], ["N", 0.8333, 0.1667, 0.1749], ["Ga", 0.0, 0.5, 0.2155], ["Ga", 0.1667, 0.8333, 0.2155], ["Ga", 0.0, 0.0, 0.2155], ["Ga", 0.1667, 0.3333, 0.2155], ["Ga", 0.3333, 0.6667, 0.2155], ["Ga", 0.3333, 0.1667, 0.2155], ["Ga", 0.5, 0.5, 0.2155], ["Ga", 0.6667, 0.8333, 0.2155], ["Ga", 0.5, 0.0, 0.2155], ["Ga", 0.6667, 0.3333, 0.2155], ["Ga", 0.8333, 0.6667, 0.2155], ["Ga", 0.8333, 0.1667, 0.2155], ["N", 0.1667, 0.6667, 0.2288], ["N", 0.3333, 1.0, 0.2288], ["N", 0.1667, 0.1667, 0.2288], ["N", 0.3333, 0.5, 0.2288], ["N", 0.5, 0.8333, 0.2288], ["N", 0.5, 0.3333, 0.2288], ["N", 0.6667, 0.6667, 0.2288], ["N", 0.8333, 1.0, 0.2288], ["N", 0.6667, 0.1667, 0.2288], ["N", 0.8333, 0.5, 0.2288], ["N", 0.0, 0.8333, 0.2288], ["N", 1.0, 0.3333, 0.2288], ["H", 0.3333, 1.0, 0.2499], ["H", 0.1667, 0.1667, 0.2499], ["H", 0.3333, 0.5, 0.2499], ["H", 0.5, 0.8333, 0.2499], ["H", 0.6667, 0.6667, 0.2499], ["H", 0.6667, 0.1667, 0.2499], ["H", 0.8333, 0.5, 0.2499], ["H", 0.0, 0.8333, 0.2499], ["H", 1.0, 0.3333, 0.2499], ["N", 0.5771, 0.8976, 0.8517], ["Zr", 0.4628, 0.2988, 0.7198], ["Y", 0.6451, 0.6404, 0.7083], ["N", 0.2254, 0.7927, 0.79], ["O", 0.855, 0.0736, 0.7902], ["Y", 0.8599, 0.8633, 0.6464], ["O", 0.1493, 0.3183, 0.6238], ["N", 0.1556, 0.2639, 0.7415], ["O", 0.2899, 0.6238, 0.6813], ["O", 0.2518, 0.0496, 0.9272], ["Y", 0.1098, 0.8484, 0.7013], ["O", 0.1328, 0.4872, 0.7848], ["Y", 0.729, 0.1302, 0.8185], ["O", 0.679, 0.8163, 0.6186], ["O", 0.3549, 0.8809, 0.8929], ["O", 0.3321, 0.1463, 0.6213], ["N", 0.7123, 0.7234, 0.8887], ["O", 0.5365, 0.0272, 0.6185], ["Y", 0.8372, 0.3264, 0.8806], ["N", 0.2127, 0.2559, 0.8055], ["N", 0.8771, 0.6974, 0.6211], ["O", 0.033, 0.4522, 0.8569], ["O", 0.556, 0.9582, 0.7334], ["O", 0.8801, 0.6116, 0.793], ["N", 0.0826, 0.98, 0.7364], ["Y", 0.3595, 0.5017, 0.7838], ["O", 0.8187, 0.3283, 0.7939], ["Y", 0.9442, 0.2644, 0.6475], ["O", 0.8299, 0.5122, 0.8986], ["Zr", 0.4172, 0.8068, 0.7043], ["Y", 0.1857, 0.6638, 0.8817], ["Zr", 0.0199, 0.0955, 0.7111], ["Y", 0.227, 0.446, 0.7097], ["O", 0.2872, 0.2539, 0.8649], ["N", 0.6619, 0.3585, 0.6242], ["O", 0.0099, 0.0378, 0.9657], ["O", 0.5195, 0.7283, 0.7848], ["N", 0.1187, 0.7779, 0.9628], ["Y", 0.1834, 0.0357, 0.8827], ["O", 0.0267, 0.6489, 0.6748], ["O", 0.3126, 0.0205, 0.8412], ["O", 0.0943, 0.2674, 0.6805], ["Y", 0.0062, 0.0805, 0.8205], ["N", 0.4033, 0.1895, 0.7588], ["Y", 0.1727, 0.6326, 0.6468], ["Y", 0.0184, 0.8835, 0.9395], ["O", 0.3532, 0.7165, 0.6199], ["O", 0.9054, 0.3237, 0.9227], ["O", 0.8047, 0.1237, 0.9646], ["Zr", 0.5397, 0.0286, 0.8772], ["Y", 0.4394, 0.2236, 0.9415], ["O", 0.0008, 0.0479, 0.9065], ["O", 0.0688, 0.6989, 0.8444], ["Y", 0.4253, 0.8016, 0.8122], ["Y", 0.3888, 0.2499, 0.8265], ["Y", 0.6893, 0.9179, 0.7602], ["O", 0.7119, 0.0721, 0.9011], ["O", 0.9028, 0.1565, 0.8502], ["Y", 0.0039, 0.5263, 0.8124], ["Zr", 0.6878, 0.1801, 0.9399], ["O", 0.5265, 0.4345, 0.8025], ["O", 0.0683, 0.9583, 0.7929], ["Y", 0.5504, 0.8705, 0.6432], ["O", 0.4358, 0.4631, 0.7162], ["N", 0.0386, 0.9796, 0.6776], ["N", 0.7045, 0.3587, 0.957], ["N", 0.4767, 0.9674, 0.6771], ["O", 0.7869, 0.046, 0.6577], ["O", 0.0312, 0.4536, 0.7302], ["O", 0.0099, 0.0266, 0.6202], ["O", 0.557, 0.0016, 0.7911], ["Y", 0.3114, 0.5299, 0.9351], ["O", 0.1577, 0.6103, 0.9239], ["Y", 0.9489, 0.5486, 0.9394], ["Zr", 0.1441, 0.8744, 0.8212], ["N", 0.6665, 0.421, 0.7314], ["Y", 0.5167, 0.6706, 0.8644], ["Y", 0.6861, 0.4239, 0.7777], ["O", 0.3931, 0.2139, 0.6817], ["Y", 0.8682, 0.4883, 0.7068], ["N", 0.8523, 0.0962, 0.7297], ["Y", 0.2013, 0.3931, 0.8538], ["Y", 0.9361, 0.7895, 0.7623], ["Y", 0.9709, 0.2776, 0.7604], ["Y", 0.1859, 0.163, 0.6498], ["O", 0.3765, 0.7106, 0.9616], ["N", 0.9832, 0.4707, 0.6252], ["N", 0.0041, 0.9235, 0.8507], ["Y", 0.8969, 0.707, 0.871], ["O", 0.5606, 0.1955, 0.9081], ["Zr", 0.8288, 0.5273, 0.6427], ["N", 0.2699, 0.8297, 0.7275], ["O", 0.7621, 0.5914, 0.6787], ["O", 0.3522, 0.5739, 0.8285], ["Zr", 0.1635, 0.6523, 0.7513], ["Y", 0.7053, 0.0864, 0.6963], ["Y", 0.4036, 0.9842, 0.7589], ["O", 0.7448, 0.7618, 0.7457], ["O", 0.0626, 0.7963, 0.9004], ["Y", 0.6714, 0.562, 0.9262], ["O", 0.1551, 0.3554, 0.9609], ["N", 0.8299, 0.6796, 0.9556], ["Y", 0.8186, 0.9658, 0.8788], ["N", 0.4706, 0.4571, 0.9525], ["O", 0.8068, 0.3053, 0.6784], ["N", 0.4913, 0.0534, 0.9605], ["O", 0.6484, 0.2061, 0.8525], ["O", 0.9916, 0.6757, 0.7341], ["Y", 0.9883, 0.1836, 0.9387], ["Zr", 0.1967, 0.1365, 0.7649], ["Y", 0.5055, 0.1663, 0.6471], ["O", 0.3222, 0.6173, 0.7415], ["O", 0.5971, 0.7914, 0.6892], ["N", 0.3206, 0.551, 0.8874], ["Y", 0.3101, 0.8548, 0.9393]]}, "structure_after_r2scan": {"lattice_angstrom": [[9.567, 5.524, 0.0], [-9.567, 5.524, 0.0], [0.0, 0.0, 48.211]], "sites_fractional": [["Ga", 0.9937, 0.4917, 0.5867], ["Ga", 0.1648, 0.8316, 0.5759], ["Ga", 0.0053, 0.0046, 0.5831], ["Ga", 0.1659, 0.3288, 0.5861], ["Ga", 0.3386, 0.6737, 0.5829], ["Ga", 0.334, 0.1634, 0.5838], ["Ga", 0.5031, 0.4988, 0.5767], ["Ga", 0.6693, 0.8288, 0.5816], ["Ga", 0.5063, 0.0015, 0.5819], ["Ga", 0.6696, 0.3399, 0.5864], ["Ga", 0.8407, 0.6684, 0.5841], ["Ga", 0.8322, 0.1661, 0.5745], ["N", 0.1641, 0.6621, 0.5698], ["N", 0.3361, 0.9981, 0.5688], ["N", 0.1718, 0.1695, 0.5692], ["N", 0.3334, 0.5006, 0.5708], ["N", 0.5054, 0.8348, 0.568], ["N", 0.499, 0.3296, 0.569], ["N", 0.6712, 0.6637, 0.568], ["N", 0.8352, 0.999, 0.5684], ["N", 0.6684, 0.1728, 0.5682], ["N", 0.8363, 0.4999, 0.5692], ["N", 0.0024, 0.8388, 0.5677], ["N", 0.0038, 0.3327, 0.5692], ["Ga", 0.1653, 0.664, 0.5286], ["Ga", 0.3347, 0.0012, 0.528], ["Ga", 0.1677, 0.1676, 0.5292], ["Ga", 0.3318, 0.4996, 0.5289], ["Ga", 0.5008, 0.8338, 0.5283], ["Ga", 0.5004, 0.3314, 0.5284], ["Ga", 0.6687, 0.667, 0.5278], ["Ga", 0.8338, 0.9985, 0.5277], ["Ga", 0.6655, 0.1685, 0.5279], ["Ga", 0.8337, 0.4996, 0.5296], ["Ga", 0.9986, 0.8338, 0.5277], ["Ga", 0.0028, 0.336, 0.5284], ["N", 0.0, 0.5, 0.5148], ["N", 0.1667, 0.8333, 0.5148], ["N", 0.0, 0.0, 0.5148], ["N", 0.1667, 0.3333, 0.5148], ["N", 0.3333, 0.6667, 0.5148], ["N", 0.3333, 0.1667, 0.5148], ["N", 0.5, 0.5, 0.5148], ["N", 0.6667, 0.8333, 0.5148], ["N", 0.5, 0.0, 0.5148], ["N", 0.6667, 0.3333, 0.5148], ["N", 0.8333, 0.6667, 0.5148], ["N", 0.8333, 0.1667, 0.5148], ["Ga", 0.0, 0.5, 0.4742], ["Ga", 0.1667, 0.8333, 0.4742], ["Ga", 0.0, 0.0, 0.4742], ["Ga", 0.1667, 0.3333, 0.4742], ["Ga", 0.3333, 0.6667, 0.4742], ["Ga", 0.3333, 0.1667, 0.4742], ["Ga", 0.5, 0.5, 0.4742], ["Ga", 0.6667, 0.8333, 0.4742], ["Ga", 0.5, 0.0, 0.4742], ["Ga", 0.6667, 0.3333, 0.4742], ["Ga", 0.8333, 0.6667, 0.4742], ["Ga", 0.8333, 0.1667, 0.4742], ["N", 0.1667, 0.6667, 0.461], ["N", 0.3333, 1.0, 0.461], ["N", 0.1667, 0.1667, 0.461], ["N", 0.3333, 0.5, 0.461], ["N", 0.5, 0.8333, 0.461], ["N", 0.5, 0.3333, 0.461], ["N", 0.6667, 0.6667, 0.461], ["N", 0.8333, 1.0, 0.461], ["N", 0.6667, 0.1667, 0.461], ["N", 0.8333, 0.5, 0.461], ["N", 0.0, 0.8333, 0.461], ["N", 1.0, 0.3333, 0.461], ["Ga", 0.1667, 0.6667, 0.4204], ["Ga", 0.3333, 1.0, 0.4204], ["Ga", 0.1667, 0.1667, 0.4204], ["Ga", 0.3333, 0.5, 0.4204], ["Ga", 0.5, 0.8333, 0.4204], ["Ga", 0.5, 0.3333, 0.4204], ["Ga", 0.6667, 0.6667, 0.4204], ["Ga", 0.8333, 1.0, 0.4204], ["Ga", 0.6667, 0.1667, 0.4204], ["Ga", 0.8333, 0.5, 0.4204], ["Ga", 0.0, 0.8333, 0.4204], ["Ga", 1.0, 0.3333, 0.4204], ["N", 0.0, 0.5, 0.4071], ["N", 0.1667, 0.8333, 0.4071], ["N", 0.0, 0.0, 0.4071], ["N", 0.1667, 0.3333, 0.4071], ["N", 0.3333, 0.6667, 0.4071], ["N", 0.3333, 0.1667, 0.4071], ["N", 0.5, 0.5, 0.4071], ["N", 0.6667, 0.8333, 0.4071], ["N", 0.5, 0.0, 0.4071], ["N", 0.6667, 0.3333, 0.4071], ["N", 0.8333, 0.6667, 0.4071], ["N", 0.8333, 0.1667, 0.4071], ["Ga", 0.0, 0.5, 0.3665], ["Ga", 0.1667, 0.8333, 0.3665], ["Ga", 0.0, 0.0, 0.3665], ["Ga", 0.1667, 0.3333, 0.3665], ["Ga", 0.3333, 0.6667, 0.3665], ["Ga", 0.3333, 0.1667, 0.3665], ["Ga", 0.5, 0.5, 0.3665], ["Ga", 0.6667, 0.8333, 0.3665], ["Ga", 0.5, 0.0, 0.3665], ["Ga", 0.6667, 0.3333, 0.3665], ["Ga", 0.8333, 0.6667, 0.3665], ["Ga", 0.8333, 0.1667, 0.3665], ["N", 0.1667, 0.6667, 0.3532], ["N", 0.3333, 1.0, 0.3532], ["N", 0.1667, 0.1667, 0.3532], ["N", 0.3333, 0.5, 0.3532], ["N", 0.5, 0.8333, 0.3532], ["N", 0.5, 0.3333, 0.3532], ["N", 0.6667, 0.6667, 0.3532], ["N", 0.8333, 1.0, 0.3532], ["N", 0.6667, 0.1667, 0.3532], ["N", 0.8333, 0.5, 0.3532], ["N", 0.0, 0.8333, 0.3532], ["N", 1.0, 0.3333, 0.3532], ["H", 0.3333, 1.0, 0.3321], ["H", 0.1667, 0.1667, 0.3321], ["H", 0.3333, 0.5, 0.3321], ["H", 0.5, 0.8333, 0.3321], ["H", 0.6667, 0.6667, 0.3321], ["H", 0.6667, 0.1667, 0.3321], ["H", 0.8333, 0.5, 0.3321], ["H", 0.0, 0.8333, 0.3321], ["H", 1.0, 0.3333, 0.3321], ["Ga", 0.002, 0.5041, 0.0071], ["Ga", 0.1533, 0.8232, 0.9989], ["Ga", 0.9988, 0.0023, 0.0023], ["Ga", 0.1667, 0.3385, 0.9984], ["Ga", 0.3391, 0.6737, 0.9987], ["Ga", 0.3313, 0.1642, 0.0081], ["Ga", 0.492, 0.4912, 0.9915], ["Ga", 0.6641, 0.8323, 0.0057], ["Ga", 0.4976, 0.0092, 0.9974], ["Ga", 0.6737, 0.3384, 0.9954], ["Ga", 0.8318, 0.6716, 0.9942], ["Ga", 0.8241, 0.1602, 0.0015], ["N", 0.1722, 0.6666, 0.0148], ["N", 0.3239, 0.9927, 0.0139], ["N", 0.1675, 0.1737, 0.014], ["N", 0.3355, 0.5026, 0.0113], ["N", 0.5017, 0.8427, 0.0131], ["N", 0.5024, 0.334, 0.0112], ["N", 0.6589, 0.6603, 0.0107], ["N", 0.8306, 0.9987, 0.0152], ["N", 0.6645, 0.1714, 0.0135], ["N", 0.8341, 0.5064, 0.0123], ["N", 0.9921, 0.8324, 0.0138], ["N", 0.9958, 0.3305, 0.0131], ["Ga", 0.1694, 0.6683, 0.0547], ["Ga", 0.3323, 0.9968, 0.0542], ["Ga", 0.1656, 0.168, 0.0547], ["Ga", 0.3352, 0.5009, 0.052], ["Ga", 0.4992, 0.8351, 0.0538], ["Ga", 0.5034, 0.3367, 0.053], ["Ga", 0.6658, 0.6635, 0.0524], ["Ga", 0.8334, 0.0001, 0.0551], ["Ga", 0.6656, 0.1677, 0.0532], ["Ga", 0.8313, 0.5011, 0.0533], ["Ga", 0.9983, 0.8319, 0.0533], ["Ga", 0.9999, 0.3318, 0.0542], ["N", 0.0, 0.5, 0.0671], ["N", 0.1667, 0.8333, 0.0671], ["N", 0.0, 0.0, 0.0671], ["N", 0.1667, 0.3333, 0.0671], ["N", 0.3333, 0.6667, 0.0671], ["N", 0.3333, 0.1667, 0.0671], ["N", 0.5, 0.5, 0.0671], ["N", 0.6667, 0.8333, 0.0671], ["N", 0.5, 0.0, 0.0671], ["N", 0.6667, 0.3333, 0.0671], ["N", 0.8333, 0.6667, 0.0671], ["N", 0.8333, 0.1667, 0.0671], ["Ga", 0.0, 0.5, 0.1077], ["Ga", 0.1667, 0.8333, 0.1077], ["Ga", 0.0, 0.0, 0.1077], ["Ga", 0.1667, 0.3333, 0.1077], ["Ga", 0.3333, 0.6667, 0.1077], ["Ga", 0.3333, 0.1667, 0.1077], ["Ga", 0.5, 0.5, 0.1077], ["Ga", 0.6667, 0.8333, 0.1077], ["Ga", 0.5, 0.0, 0.1077], ["Ga", 0.6667, 0.3333, 0.1077], ["Ga", 0.8333, 0.6667, 0.1077], ["Ga", 0.8333, 0.1667, 0.1077], ["N", 0.1667, 0.6667, 0.121], ["N", 0.3333, 1.0, 0.121], ["N", 0.1667, 0.1667, 0.121], ["N", 0.3333, 0.5, 0.121], ["N", 0.5, 0.8333, 0.121], ["N", 0.5, 0.3333, 0.121], ["N", 0.6667, 0.6667, 0.121], ["N", 0.8333, 1.0, 0.121], ["N", 0.6667, 0.1667, 0.121], ["N", 0.8333, 0.5, 0.121], ["N", 0.0, 0.8333, 0.121], ["N", 1.0, 0.3333, 0.121], ["Ga", 0.1667, 0.6667, 0.1616], ["Ga", 0.3333, 1.0, 0.1616], ["Ga", 0.1667, 0.1667, 0.1616], ["Ga", 0.3333, 0.5, 0.1616], ["Ga", 0.5, 0.8333, 0.1616], ["Ga", 0.5, 0.3333, 0.1616], ["Ga", 0.6667, 0.6667, 0.1616], ["Ga", 0.8333, 1.0, 0.1616], ["Ga", 0.6667, 0.1667, 0.1616], ["Ga", 0.8333, 0.5, 0.1616], ["Ga", 0.0, 0.8333, 0.1616], ["Ga", 1.0, 0.3333, 0.1616], ["N", 0.0, 0.5, 0.1749], ["N", 0.1667, 0.8333, 0.1749], ["N", 0.0, 0.0, 0.1749], ["N", 0.1667, 0.3333, 0.1749], ["N", 0.3333, 0.6667, 0.1749], ["N", 0.3333, 0.1667, 0.1749], ["N", 0.5, 0.5, 0.1749], ["N", 0.6667, 0.8333, 0.1749], ["N", 0.5, 0.0, 0.1749], ["N", 0.6667, 0.3333, 0.1749], ["N", 0.8333, 0.6667, 0.1749], ["N", 0.8333, 0.1667, 0.1749], ["Ga", 0.0, 0.5, 0.2155], ["Ga", 0.1667, 0.8333, 0.2155], ["Ga", 0.0, 0.0, 0.2155], ["Ga", 0.1667, 0.3333, 0.2155], ["Ga", 0.3333, 0.6667, 0.2155], ["Ga", 0.3333, 0.1667, 0.2155], ["Ga", 0.5, 0.5, 0.2155], ["Ga", 0.6667, 0.8333, 0.2155], ["Ga", 0.5, 0.0, 0.2155], ["Ga", 0.6667, 0.3333, 0.2155], ["Ga", 0.8333, 0.6667, 0.2155], ["Ga", 0.8333, 0.1667, 0.2155], ["N", 0.1667, 0.6667, 0.2288], ["N", 0.3333, 1.0, 0.2288], ["N", 0.1667, 0.1667, 0.2288], ["N", 0.3333, 0.5, 0.2288], ["N", 0.5, 0.8333, 0.2288], ["N", 0.5, 0.3333, 0.2288], ["N", 0.6667, 0.6667, 0.2288], ["N", 0.8333, 1.0, 0.2288], ["N", 0.6667, 0.1667, 0.2288], ["N", 0.8333, 0.5, 0.2288], ["N", 0.0, 0.8333, 0.2288], ["N", 1.0, 0.3333, 0.2288], ["H", 0.3333, 1.0, 0.2499], ["H", 0.1667, 0.1667, 0.2499], ["H", 0.3333, 0.5, 0.2499], ["H", 0.5, 0.8333, 0.2499], ["H", 0.6667, 0.6667, 0.2499], ["H", 0.6667, 0.1667, 0.2499], ["H", 0.8333, 0.5, 0.2499], ["H", 0.0, 0.8333, 0.2499], ["H", 1.0, 0.3333, 0.2499], ["N", 0.5702, 0.8874, 0.8519], ["Zr", 0.4603, 0.2912, 0.7199], ["Y", 0.644, 0.6336, 0.7084], ["N", 0.218, 0.7805, 0.7904], ["O", 0.8493, 0.0652, 0.7903], ["Y", 0.8585, 0.8587, 0.6471], ["O", 0.1481, 0.3112, 0.6236], ["N", 0.1539, 0.256, 0.7419], ["O", 0.288, 0.6154, 0.6813], ["O", 0.2432, 0.0378, 0.9276], ["Y", 0.104, 0.8378, 0.7022], ["O", 0.1237, 0.4746, 0.7848], ["Y", 0.7221, 0.1208, 0.8182], ["O", 0.6767, 0.808, 0.6184], ["O", 0.3439, 0.8705, 0.8924], ["O", 0.3326, 0.1405, 0.6212], ["N", 0.7032, 0.712, 0.8887], ["O", 0.5407, 0.0246, 0.6185], ["Y", 0.8285, 0.312, 0.88], ["N", 0.2087, 0.2476, 0.8062], ["N", 0.8821, 0.6959, 0.6211], ["O", 0.0255, 0.4413, 0.857], ["O", 0.5526, 0.9477, 0.7333], ["O", 0.8744, 0.6023, 0.7937], ["N", 0.08, 0.97, 0.7369], ["Y", 0.3506, 0.4899, 0.7844], ["O", 0.8124, 0.3195, 0.7942], ["Y", 0.9442, 0.259, 0.6489], ["O", 0.8198, 0.5002, 0.8979], ["Zr", 0.4144, 0.7996, 0.7041], ["Y", 0.1778, 0.6519, 0.8815], ["Zr", 0.0199, 0.0868, 0.7117], ["Y", 0.226, 0.4373, 0.7102], ["O", 0.2784, 0.2421, 0.8658], ["N", 0.6609, 0.3577, 0.6243], ["O", 0.0052, 0.0327, 0.9656], ["O", 0.5144, 0.7168, 0.7854], ["N", 0.1081, 0.7662, 0.963], ["Y", 0.1734, 0.0235, 0.8828], ["O", 0.0221, 0.6381, 0.675], ["O", 0.3049, 0.0114, 0.8415], ["O", 0.0944, 0.2593, 0.6807], ["Y", 0.0001, 0.0716, 0.8205], ["N", 0.3982, 0.179, 0.7581], ["Y", 0.1722, 0.6287, 0.6475], ["Y", 0.008, 0.8752, 0.9392], ["O", 0.3501, 0.7141, 0.6196], ["O", 0.8969, 0.3148, 0.9226], ["O", 0.7957, 0.1148, 0.9645], ["Zr", 0.5302, 0.0166, 0.8767], ["Y", 0.4317, 0.2137, 0.9407], ["O", 0.9924, 0.0392, 0.9068], ["O", 0.0614, 0.6895, 0.8449], ["Y", 0.4195, 0.7908, 0.8122], ["Y", 0.3837, 0.2409, 0.8276], ["Y", 0.6846, 0.9071, 0.7608], ["O", 0.704, 0.0641, 0.9009], ["O", 0.8947, 0.1467, 0.8503], ["Y", 0.9983, 0.5171, 0.8127], ["Zr", 0.6794, 0.1712, 0.9393], ["O", 0.5219, 0.4234, 0.8032], ["O", 0.0636, 0.9487, 0.7935], ["Y", 0.5488, 0.8633, 0.6434], ["O", 0.4353, 0.4561, 0.7152], ["N", 0.0368, 0.9716, 0.6777], ["N", 0.6984, 0.3518, 0.9566], ["N", 0.4719, 0.9576, 0.6766], ["O", 0.7845, 0.0394, 0.6571], ["O", 0.0276, 0.443, 0.7298], ["O", 0.0086, 0.0202, 0.6203], ["O", 0.5509, 0.9897, 0.7909], ["Y", 0.3043, 0.5244, 0.935], ["O", 0.1501, 0.6021, 0.9239], ["Y", 0.9399, 0.5404, 0.9378], ["Zr", 0.1389, 0.8638, 0.8214], ["N", 0.6637, 0.4108, 0.731], ["Y", 0.508, 0.6602, 0.8644], ["Y", 0.6812, 0.4152, 0.7781], ["O", 0.3909, 0.2062, 0.6814], ["Y", 0.8658, 0.4785, 0.7069], ["N", 0.8508, 0.0857, 0.7293], ["Y", 0.1933, 0.3809, 0.8539], ["Y", 0.9314, 0.7794, 0.763], ["Y", 0.9656, 0.2672, 0.7605], ["Y", 0.1854, 0.1561, 0.6504], ["O", 0.3708, 0.7068, 0.9615], ["N", 0.9831, 0.4651, 0.6254], ["N", 0.9933, 0.9129, 0.8512], ["Y", 0.887, 0.6955, 0.8705], ["O", 0.5511, 0.1856, 0.908], ["Zr", 0.8297, 0.5252, 0.643], ["N", 0.2651, 0.8159, 0.7274], ["O", 0.7626, 0.5887, 0.6785], ["O", 0.3432, 0.5637, 0.829], ["Zr", 0.1574, 0.639, 0.7516], ["Y", 0.7029, 0.0751, 0.6965], ["Y", 0.3981, 0.9734, 0.7588], ["O", 0.7407, 0.7512, 0.7462], ["O", 0.0496, 0.7833, 0.9011], ["Y", 0.6629, 0.5548, 0.926], ["O", 0.1456, 0.3506, 0.9608], ["N", 0.8202, 0.6745, 0.9555], ["Y", 0.8112, 0.9549, 0.8786], ["N", 0.4622, 0.448, 0.9527], ["O", 0.8025, 0.2942, 0.6785], ["N", 0.4831, 0.0452, 0.9601], ["O", 0.6391, 0.1944, 0.8524], ["O", 0.9859, 0.6651, 0.7345], ["Y", 0.9803, 0.1759, 0.9385], ["Zr", 0.1941, 0.1283, 0.7655], ["Y", 0.5067, 0.1614, 0.6478], ["O", 0.3165, 0.6035, 0.7425], ["O", 0.5967, 0.7849, 0.6887], ["N", 0.3129, 0.5405, 0.8877], ["Y", 0.2993, 0.8467, 0.9387]]}, "definitions": "The barrier for holes is the channel's valence edge less the insulator's, and that for electrons is the insulator's conduction edge less the channel's. By our own rule, the glass's valence edge passes over one filled level for every 20 anions, which in oxides usually puts it 0.2 to 0.7 eV under the highest, and with nitrogen can put it further. Its conduction edge passes over up to as many empty levels that are spread over fewer than ten atoms.", "run_times": ["r²SCAN and HSE06 on the channel's crystal (4 atoms): 11 s on 16 vCPUs (Intel Xeon).", "melt, quench and vibrations of the glass with PET-MAD, 6 runs (98 atoms): 1,436 to 1,898 s each on 4 vCPUs (AMD EPYC).", "r²SCAN relaxation of the glass in the DFT code, 6 runs (98 atoms): 156 to 462 s each on 16 vCPUs (AMD EPYC, Intel Xeon).", "levels of the glass in the DFT code, once with HSE06 and twice with dielectric-dependent PBE0, 6 runs (98 atoms): 207 to 1,014 s each on 16 vCPUs (AMD EPYC).", "melt and quench of the insulator on the channel with PET-MAD, 10 runs (283 atoms): 673 to 2,018 s each on 16 vCPUs (AMD EPYC, Intel Xeon).", "r²SCAN relaxation of the stack in the DFT code, 10 runs (373 atoms): 338 to 889 s each on 16 vCPUs (AMD EPYC, Intel Xeon)."]}